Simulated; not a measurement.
{"formula": "YMoO4", "space_group": "C2/c", "property": "surface energy and band edges", "of": {"face": "(1 1 -1)", "termination": "half a plane of O, with Mo at 0.69 Å beneath it as cut"}, "method": {"name": "r²SCAN+U (U = 2.7 eV on Mo) on a slab, with HSE06 for the band edges that are marked so", "program": "dft", "known_error": "Magnets with a gap are untested, and on ten faces of other crystals ionisation energies were on average 0.8 eV too low in r²SCAN and 0.4 eV off in HSE06, and up to 1.7 and 1.1 too low. No slab in those tests had a U."}, "notes": ["Those differ slightly, which adds to the error of any difference between the runs, and can by itself fail a check.", "The slab was started in the crystal's magnetic order, and no other was tried at the face.", "The moments are sizes, for each element's outermost atoms, however deep those lie. Each is within a sphere whose radius is about 0.4 of its atom's shortest bond, so a change in that bond at the face changes the value by that alone.", "The cut leaves half of one plane on each side, and a face that ends in a whole plane can have very different values.", "The cut breaks 12.5 Mo–O (1.85 to 1.90 Å) and 6.3 Y–O (2.46 Å) bonds per nm², for the two new faces together.", "In the slab's middle, the orbitals that have a U started from the crystal's own filling. Near its faces they went on from a thinner slab's, which had started from that too. The free atoms were slightly shaken. The outer ions' other fillings weren't searched, and one may lie lower.", "The slab is bare and stoichiometric. A learned potential (PET-OMat) chose its cut and starting positions, from which r²SCAN+U relaxed it, with its middle held. A reconstruction may have been missed.", "The remaining notes are on the crystal's structure and ground state.", "The gap in r²SCAN+U may be too narrow, but a U on Mo or W can also open a gap in a crystal that is really a metal.", "r²SCAN+U can choose the wrong magnetic order, or give one to a crystal that really has none.", "A U can give moments to a compound with one d electron that really has none, as it does the metal SrVO₃, and VO₂, whose ions really pair."], "caution": "Some of these results are doubtful; see the notes after them.", "structure": {"cell": {"a": 6.959, "b": 10.999, "c": 5.061, "beta": 130.99}, "sites": [["Y", "4e", 0, 0.1318, 0.25], ["Mo", "4e", 0, 0.6005, 0.25], ["O", "8f", 0.1473, 0.2936, 0.6431], ["O", "8f", 0.2421, 0.4663, 0.2065]], "relaxed_in": "r²SCAN+U (U = 2.7 eV on Mo)", "starting_structure": "a calculated one from the Alexandria database", "slab": {"atoms": 72, "thickness_A": 27.5, "surface_cell": {"a": 5.28, "b": 6.51, "gamma": 111.6}}}, "values": {"surface_energy_J_per_m2": 1.13, "ionisation_energy_eV": 6.72, "electron_affinity_eV": 5.63, "ionisation_energy_hse06_eV": 6.85, "electron_affinity_hse06_eV": 5.43, "gap_at_face_eV": 1.08, "tensile_surface_stress_averaged_over_directions_N_per_m": -1.4, "outer_atoms_move_out_from_slab_middle_A": {"O": 0.62}, "moment_within_spheres_of_topmost_atoms_μB": {"Mo": 0.41}, "their_moment_within_spheres_in_the_crystal_μB": {"Mo": 0.49}}, "ground_state": {"method": "r²SCAN+U", "program": "dft", "energy_above_hull_meV_per_atom": 0, "magnetic_order": "antiferromagnetic"}, "notes_on_the_results": {"notes": ["Relaxing forms new Mo–O bonds of 1.68 Å in place of severed ones.", "It moves O atoms by up to 2.1 Å, so the values are of a face that has rearranged, and may no longer end as it was cut.", "In HSE06 the crystal and the slab may have their open shells in different states, so its band edges are less sure.", "The remaining notes are on the crystal's structure and ground state.", "A U works against bonds between atoms of Mo or W, and favours moments in their place: in our tests with r²SCAN, it removed the pairs of MoO₂'s measured structure, and took the real La₂Mo₂O₇ from 9 to 67 meV per atom above the hull. Here such atoms have moments and lie near enough to bond, so those moments, the structure and any gap may be false, and the crystal may seem more stable than it is."]}, "run_times": {"this_property": ["The learned potential PET-OMat, first guess at the structure, which DFT may not use (24 atoms): 12 s on 4 vCPUs (AMD EPYC).", "The learned potential PET-OMat, screening and relaxations of candidate slabs, 4 runs: from 1.7 min (at most 96 atoms, 1 face) to 8.0 min (at most 96 atoms, 11 faces) on 16 vCPUs (AMD EPYC), summing to 20 min.", "r²SCAN+U relaxation in a fixed cell, 8 runs (spin-polarised): from 23 s (24 atoms, 40 k-points, 6 steps) to 4.5 min (72 atoms, 12 k-points, cell with vacuum, 7 steps) on 16 vCPUs (AMD EPYC), summing to 12 min.", "r²SCAN+U single point, 11 runs (spin-polarised): from 11 s (24 atoms, 48 k-points) to 1.7 min (72 atoms, 18 k-points, cell with vacuum) on 16 vCPUs (AMD EPYC), summing to 6.8 min.", "r²SCAN+U single point with band energies, 3 runs (spin-polarised): from 8 s (24 atoms, 24 k-points, bands at 1 k-point) to 3.0 min (72 atoms, 18 k-points, bands at 22 k-points, cell with vacuum) on 16 vCPUs (AMD EPYC), summing to 6.0 min.", "HSE06 single point with band energies (24 atoms, 24 k-points, bands at 2 k-points, spin-polarised): 53 s on 16 vCPUs (AMD EPYC).", "PBEsol+U single point, 2 runs (24 atoms, 12 k-points, spin-polarised): 8 to 11 s each on 4 vCPUs (AMD EPYC).", "PBEsol+U search for the lowest filling of the orbitals (24 atoms, 12 k-points, spin-polarised, light settings): 50 s on 4 vCPUs (AMD EPYC).", "HSE06 single point with band energies (24 atoms, 24 k-points, bands at 2 k-points, spin-polarised): 3.2 min on 16 vCPUs (AMD EPYC).", "HSE06 single point, 2 runs (48 atoms, spin-polarised, cell with vacuum): 23 min (6 k-points) and 75 min (8 k-points) on 16 vCPUs (AMD EPYC).", "Together these used 39 vCPU-hours.", "These runs were for 3 cuts of its faces together."]}}